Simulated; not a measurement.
{"formula": "Pb2MnBr6", "space_group": "C2/m", "property": "refractive index and optical absorption", "method": {"name": "r²SCAN+U+rVV10 by independent particles, moved to HSE06's gap, without excitons, local fields, phonons or spin–orbit coupling", "program": "dft", "known_error": "We have no test on magnets, and in our tests on 54 other crystals with direct gaps over 1.2 eV, it missed the refractive index measured below the gap by 3% on average."}, "notes": ["In a magnet one shift for all transitions is crude, and those within an ion's own shell, which colour many such crystals, are missing. Local fields would lower the index and the absorption most for light polarised perpendicular to its layers. In our tests on four layered semiconductors, that index less the one within the layers was 0.2 to 0.6 too high, so a large birefringence may be half the real one, and a small one many times too small or of the wrong sign. If p, d or f levels of Pb form a band edge, spin–orbit coupling mixes them, which can brighten a weak or forbidden transition, though not one that parity forbids, and can shrink the spread between polarisations.", "Spin–orbit coupling, which is left out, narrows the band gap by an estimated 0.55 eV, and may move the onsets by as much. A solar cell's efficiency could be far from this one.", "The onsets share the error of HSE06's gap. In our tests on 44 magnetic insulators of 3d metals, HSE06 missed the measured gap, mostly an edge of absorption, by 0.7 eV on average, and was usually too wide.", "The remaining notes are on the crystal's structure and ground state.", "In our tests on five chlorides and bromides, the gap in r²SCAN with a U was up to 1.5 eV too narrow.", "With spin–orbit coupling a gap in r²SCAN+U+rVV10 is usually too narrow, so it needn't be nearer the real one than the gap without.", "r²SCAN+U+rVV10 can choose the wrong magnetic order, or give one to a crystal that really has none."], "caution": "The crystal's structure or ground state is in some doubt; see the notes after the results.", "values": {"refractive_index_at_long_wavelengths": 2.22, "electronic_permittivity": 4.92, "refractive_index_at_589_nm": 2.32, "refractive_index_at_589_nm_by_polarisation": {"at 41° from a": 2.3, "along b": 2.31, "at 40° from c": 2.34}, "birefringence_at_long_wavelengths": 0.03, "birefringence_at_589_nm": 0.034, "abbe_number": 17, "onset_of_direct_absorption_at_1_per_μm_eV": 3.91, "onset_above_band_gap_eV": 0.22, "onset_of_direct_absorption_at_10_per_μm_eV": 4.3, "direct_absorption_at_589_nm_per_μm": 0, "efficiency_of_an_ideal_solar_cell_0.5_μm_thick_by_direct_absorption_percent": 0.1}, "structure": {"cell": {"a": 15.149, "b": 4.09, "c": 8.66, "beta": 88.72}, "sites": [["Pb", "4i", 0.3793, 0, 0.6072], ["Mn", "2a", 0, 0, 0], ["Br", "4i", -0.0359, 0, 0.3054], ["Br", "4i", 0.2506, 0, 0.3156], ["Br", "4i", 0.3839, 0, 0.9528]], "relaxed_in": "r²SCAN+U+rVV10 (U = 1.7 eV on Mn)", "starting_structure": "a calculated one from the Alexandria database"}, "ground_state": {"method": "r²SCAN+U+rVV10", "program": "dft", "energy_above_hull_meV_per_atom": 23, "magnetic_order": "antiferromagnetic"}, "notes_on_the_results": {"notes": ["Every transition is moved up by 0.55 eV, which makes the least direct gap 3.74 eV, as in HSE06. The band gap in HSE06 is 3.69 eV, and without phonons nothing is absorbed between the two.", "The transition across r²SCAN+U+rVV10's least direct gap is forbidden or nearly so: its Kane energy 2|p|²/m is under 0.01 eV. The first transition at that point whose mean Kane energy is 1 eV or more lies 0.17 eV higher.", "Some polarisation reaches 1 per μm at 3.89 eV, and at 4.13 eV all of them do, a spread of 0.24 eV. The first polarisation lies at 28° from c and the last along b, 90° apart.", "Up to 11 eV, the mean ε₂, smoothed by 0.1 eV, has a peak of 10 at 5.5 eV.", "The remaining notes are on the crystal's structure and ground state.", "The crystal's relaxation moved far from the starting structure."]}, "run_times": {"this_property": ["HSE06 single point with band energies (18 atoms, 24 k-points, bands at 5 k-points, spin-polarised): 28 s on 32 vCPUs (Intel Xeon).", "r²SCAN+U+rVV10 single point with independent-particle optics (18 atoms, 81 k-points, 189 bands, k·p interpolation between the k-points, spin-polarised): 2.4 min on 16 vCPUs (Intel Xeon).", "r²SCAN+U+rVV10 single point with independent-particle optics (18 atoms, 81 k-points, 1 k-point for the optics, 50 empty bands, spin-polarised): 33 s on 16 vCPUs (AMD EPYC).", "Together these used 62 vCPU-minutes."]}}